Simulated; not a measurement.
{"formula": "HfTiO4", "space_group": "I4_1/a", "property": "point defect", "of": {"defect": "Nb on Hf's site"}, "method": {"name": "r²SCAN supercell at one k-point, searched from several starting structures in PBEsol, relaxed in VASP, given its energies by single points in our DFT code, corrected for its size, and set against HSE06's band edges", "program": "VASP 6.6.1 for the supercells' structures, with our DFT code for their energies, our DFT code for the band edges and the permittivity, and pydefect 0.10.1 for the correction", "known_error": "Twenty donors' levels were 0.15 eV from measured ones on average, but the seven deeper than 0.1 eV were 0.4 off and the worst 1.4; formation energies were 0.5 eV off for Schottky and Frenkel pairs, nearly all in halides, and a like calculation of neutral oxygen vacancies was 0.8 eV off. All those tests but the oxygen vacancies' had VASP's energies for the supercells, and not our DFT code's. The cells weren't relaxed again in our DFT code, which would usually change the energies only slightly. A capture's relaxation and emission peak are more sensitive to that."}, "notes": ["Charges from +1 to −1 were calculated, in a supercell of 96 atoms whose images lie 9.9 Å apart. There, at one mean-value k-point, away from Γ, VASP relaxed ten defect structures with PBEsol, and then, with r²SCAN, the best at each charge that the defect held. A relaxation stops, often at its first step in the second functional, once it is predicted to gain under 4 meV more in the first or 8 meV in the second, and that gain is counted. One that runs out of steps may have up to 50 meV left. The size correction (after Kumagai and Oba) uses a static permittivity of 16 to 34 by axis.", "Where Nb has a partly filled d or f shell, its levels are less sure, since r²SCAN misplaces such a shell.", "Each charge's spin was chosen at a k-point that splits degenerate levels, and in PBEsol unless another came close there, so a higher one may be the true one. Only the nearest neighbours are listed, so longer bonds may be left out. In such a compound of Ti, HSE06's gap may be too wide as well as too narrow, and the levels' depths err with it. The edges' error also passes into the formation energies of charged states, and of those with a shallow or localised carrier.", "The remaining notes are on the crystal's structure and ground state.", "In a wide-gap oxide of Ti, V, Nb, Ta, Mo or W, the gap in r²SCAN is typically 0 to 15% below the measured edge of absorption, by our tests."], "caution": "Some of these results are doubtful; see the notes after them.", "structure": {"origin_choice": 2, "cell": {"a": 4.944, "c": 10.421}, "sites": [["Hf", "4a", 0, 0.25, 0.125], ["Ti", "4b", 0, 0.25, 0.625], ["O", "16f", 0.1862, 0.0172, 0.2885]], "relaxed_in": "r²SCAN", "starting_structure": "a calculated one from the Alexandria database"}, "values": {"host_band_gap_eV": 4.97, "stable_charges": [1, 0], "further_charges_may_be_stable": true, "transition_levels": [{"charges": "+1/0", "above_valence_band_eV": 3.62, "below_conduction_band_eV": 1.34}], "formation_energy_with_fermi_level_at_valence_band_top_eV": {"+1": -2.98, "0": 0.64}, "formation_energy_with_fermi_level_in_mid_gap_eV": -0.5, "growth_for_these_energies": {"favours_the_defect": "most", "chemical_potentials_from_elements_at_0_K_eV": {"Nb": -2.4, "Hf": -5.24}, "in_equilibrium_with": ["the phases into which the crystal would decompose, in its place", "solid HfO₂ from the Materials Project", "solid TiO₂ from the Materials Project", "solid Ti₁₅NbO₃₂ from the Materials Project"]}, "unpaired_electrons": {"+1": 0, "0": 1}, "capture_of_a_carrier": {"charge_before": 0, "captures": "hole", "zero_phonon_line_eV": 3.62, "relaxation_energy_eV": 0.74, "mean_phonon_energy_meV": 79, "huang_rhys_factor": 9.4, "classical_barrier_to_nonradiative_capture_eV": 2.82, "emission_peak_if_radiative_eV": 2.88, "emission_width_at_300_K_eV": 0.6}}, "ground_state": {"method": "r²SCAN", "program": "our DFT code", "energy_above_hull_meV_per_atom": 19, "magnetic_order": "none"}, "notes_on_the_results": {"notes": ["Aligned by the mean electrostatic potential, HSE06's valence-band top lies 0.67 eV below r²SCAN's, and its conduction-band bottom 0.64 eV above r²SCAN's, whose gap is 3.66 eV with the supercell's settings. These values leave out spin–orbit coupling, which hardly changes the ground state's gap. Unless it is said below, a deep level stays put while those edges move, so its depth changes by that edge's shift.", "The formation energies and levels are from single points in our DFT code with r²SCAN, at the same k-point, on the structures that VASP relaxed: the perfect cell's and the defect's at charges of +1, 0 and −1. The elements' energies are our DFT code's too, as the chemical potentials are. The structures, the spins, the orbitals that decide which states count and the relaxation that follows a capture are VASP's. So are r²SCAN's own gap and band edges above, and the energy by which the perfect crystal traps a carrier, which therefore compares only roughly with the energies here.", "At a charge of +1, it has 8 O at 2.04 to 2.23 Å, where Hf had 8 O at 2.13 to 2.25 Å. At a charge of 0, with one unpaired electron and 83% of the atoms' spin on one Nb, it has 8 O at 2.14 to 2.23 Å, where Hf had 8 O at 2.13 to 2.25 Å. At a charge of −1, it has 8 O at 2.12 to 2.25 Å, where Hf had 8 O at 2.13 to 2.25 Å.", "These energies put the crystal 19 meV per atom above its competing phases of other formulas, which is within the functional's error, so it is taken as level with them, which narrows the chemical potentials' range or fixes them.", "At a charge of 0 the defect can capture a hole from the valence-band top, which frees 3.62 eV. The atoms then move, by 1.3 amu^½ Å in mass-weighted distance, and give 0.74 eV to phonons, so the emission peaks at 2.88 eV. Of that relaxation, 0.28 eV is the correction for the cell's size, mostly for the ions' polarisation beyond it. The motion and its forces are only those within the cell. By the forces that set off that motion, the phonons' mean energy is 79 meV, and so the Huang–Rhys factor is 9.4. That makes the band 0.57 eV wide at half its height in the cold, and 0.60 eV at 300 K. The two states' parabolas cross 2.8 eV up, which is the classical barrier to capture without light. Any error in HSE06's gap passes into these energies. Stiff modes rule the phonons' mean energy, so the Huang–Rhys factor is a lower bound. This isn't the light of a transition within Nb's own d or f shells, which wasn't calculated. The hole is taken from its band's edge, though by this method it first traps itself in this crystal, by 0.51 eV, which would lower the zero-phonon line by as much. In our tests in GaN, this method's emission peaks were 0.15 to 0.9 eV too low.", "At a charge of −1, but for the move of the conduction-band bottom to HSE06's, electrons are bound hardly more deeply than in the perfect crystal, if at all, and may lie on the host. So that charge isn't counted. Whether a charge more negative than 0 is stable isn't known, since that turns on an energy that this method can't give.", "These numbers aren't settled, and are only for information. With the Fermi level at the valence-band top, the formation energy came out at 5.31 eV at a charge of −1. Counted from the valence-band top, the runs put the level (0/−1) at 4.67 eV.", "O₂ is taken as no richer than at 1000 K and 1 bar, and all else is at 0 K. With the Fermi level less than 2.98 eV above the valence-band top its energy is below zero, so it would form until it had pushed the Fermi level back."]}, "run_times": {"this_property": ["Our DFT code, r²SCAN single point (12 atoms, 75 k-points): 7 s on 4 vCPUs (Intel Xeon).", "Our DFT code, HSE06 single point with band energies (12 atoms, 4×4×4 k-mesh, bands at 3 k-points): 39 s on 16 vCPUs (AMD EPYC).", "Our DFT code, r²SCAN single point with band energies (12 atoms, 147 k-points, bands at 4 k-points): 9 s on 4 vCPUs (AMD EPYC).", "Our DFT code, r²SCAN DFPT Γ-point phonons, permittivity and Born charges with their ground state (12 atoms, 75 k-points, further k-points of its own for the field's response): 19 s on 16 vCPUs (AMD EPYC).", "pydefect, finite-size charge corrections, 12 runs: 3 to 5 s each on 4 vCPUs (AMD EPYC), summing to 45 s.", "Our DFT code, r²SCAN single point, 4 runs (96 atoms, 1 k-point): from 48 s (charged cell) to 86 s (spin-polarised) on 4 vCPUs (Intel Xeon), summing to 4.5 min.", "Its runs, timed or not, include those on the perfect crystal, and any on an element, but not those behind its hull of competing phases."]}}